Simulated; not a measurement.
{"material": "amorphous Ga₃₉Sn₃₆Zn₂₅ oxide", "family": "amorphous oxide semiconductors", "design": {"base": "Ga", "second": "Zn", "second_percent": 25, "third": "Sn", "third_percent": 36, "fourth": null, "fourth_percent": 0}, "nominal_atomic_percent": {"Ga": 15.26, "O": 60.86, "Sn": 14.09, "Zn": 9.78}, "method": "One cell of this glass, which learned potentials quenched from the melt and DFT then relaxed. One cell's values scatter about the glass's. Springs kept the hot anions from pairing. So fast a quench leaves more disorder than a real glass has, and the composition may really crystallise or unmix. VASP then calculated the cells in r²SCAN+rVV10 at one k-point, without spin. A cell counts as relaxed if no force is over 0.15 eV/Å. A learned potential proposes how the ions follow a strain or a field, and directions in which it slides are pinned. That can leave one cell's modulus a fifth too high. The moduli are Voigt's averages, an upper bound. Neighbours are counted within 1.32 times the cation's usual distance to its three nearest anions, and their means are over the cations. The mean bond length averages each kind of bond's median. The formation energy is from the elements' crystals and molecules, whose runs had their own cutoff and k-meshes, with no correction. The electrons' responses are plain r²SCAN's. ε∞ is from our DFT code, by perturbation theory on a 3×3×3 mesh, with the cells as VASP had relaxed them. The ions' part of κ is VASP's, with Born charges from a finite field at one k-point. The spectrum is VASP's, of independent electrons on a 3×3×3 mesh, with the empty bands raised by HSE06's shift. Tauc's line is fitted where α is 30,000 to 200,000 per cm, and no gap is given where it ends well below the cells' lowest transitions. The index is at 633 nm, from our DFT code's ε∞, with that spectrum's dispersion.", "check_against_measurements": {"summary": "Against measurements on dense films and bulk glasses of oxides and oxynitrides, this method's mean error, and its root-mean-square error in a change, were: density 1% low and 5% (45 cases); Young's modulus 18% low and 21% (29 cases); index 1% high and 3% (34 cases); dielectric constant κ 3% low and 37% (76 cases); Tauc gap 13% low and 23% (31 cases, and 1 with no value). Over amorphous materials of all sorts, they were 1% high and 2% for 50 bond lengths, and 1% high and 13% for 53 coordination numbers. No formation energy or thermal conductivity was compared. Those cases had ε∞ from VASP's finite field at one k-point, so the index and κ with our DFT code's ε∞ haven't been compared with measurements.", "properties": {"density": {"bar": "met", "least_change_taken_as_resolved": "12%"}, "Young's modulus": {"bar": "missed, with an error in a change of 21% (23% among films), against a bar of 11% and 64% for predicting no change", "least_change_taken_as_resolved": "26%"}, "refractive index": {"bar": "missed, with an error in a change of 4.1% among films, against a bar of 3.5% and 19% for predicting no change", "least_change_taken_as_resolved": "7%"}, "dielectric constant κ": {"bar": "missed, with an error in a change of 37% (45% among films), against a bar of 15% and 90% for predicting no change", "least_change_taken_as_resolved": "57%"}, "mean bond length": {"bar": "missed, with an error in a change of 2.7% among films, against a bar of 2% and 22% for predicting no change", "least_change_taken_as_resolved": "4%"}, "mean coordination number": {"bar": "missed, with an error in a change of 13% (15% among films), against a bar of 10% and 69% for predicting no change", "least_change_taken_as_resolved": "17%"}}}, "atoms_in_the_cell": {"Ga": 14, "O": 59, "Sn": 14, "Zn": 10}, "density_g_per_cm3": 6.0, "youngs_modulus_gpa": 137.426, "mean_coordination": 4.947, "mean_bond_length_angstrom": 1.992, "formation_energy_ev_per_atom": -1.845, "static_dielectric_constant": 12.615, "refractive_index": 2.048, "bulk_modulus_gpa": 128.354, "shear_modulus_gpa": 51.994, "electronic_dielectric_constant": 4.022, "hse06_gap_between_levels_at_gamma_ev": 2.529, "failures": [], "structure_from_the_learned_potential": {"cubic_cell_side_angstrom": 10.559, "positions_angstrom": {"Ga": [[5.392, 1.638, 4.153], [8.952, 8.403, 5.838], [1.859, 4.43, 1.078], [4.027, 2.862, 6.439], [3.859, 2.558, 9.51], [1.355, 1.541, 5.577], [7.706, 6.115, 8.219], [4.933, 5.721, 8.03], [3.25, 7.939, 10.111], [0.392, 0.405, 2.468], [8.014, 1.611, 2.428], [2.31, 4.29, 4.101], [10.544, 5.967, 5.66], [10.366, 7.692, 8.681]], "O": [[7.768, 2.625, 0.943], [3.383, 6.581, 8.917], [7.536, 7.728, 7.1], [3.481, 5.661, 4.279], [2.506, 2.996, 5.389], [7.634, 0.035, 1.538], [9.572, 7.081, 4.428], [7.675, 2.592, 6.725], [5.513, 9.517, 6.917], [8.772, 7.103, 9.515], [5.178, 2.772, 2.45], [8.157, 4.154, 3.695], [1.822, 0.716, 7.142], [1.649, 5.819, 6.528], [4.729, 6.838, 6.579], [9.336, 10.156, 6.273], [0.56, 4.814, 4.17], [10.241, 7.501, 6.864], [0.132, 3.944, 0.638], [2.129, 6.083, 1.805], [2.372, 3.235, 2.44], [9.099, 4.897, 6.258], [6.158, 6.223, 9.351], [2.307, 8.159, 3.319], [10.207, 2.279, 5.744], [4.442, 1.697, 7.89], [10.447, 0.717, 0.549], [10.169, 9.261, 2.588], [9.69, 1.672, 8.659], [7.548, 8.964, 4.689], [1.611, 8.382, 0.399], [9.865, 6.425, 1.761], [0.811, 3.603, 8.16], [0.183, 9.443, 8.996], [2.862, 4.136, 10.138], [1.542, 0.457, 4.1], [3.774, 4.26, 7.672], [0.631, 6.2, 9.477], [2.832, 8.969, 5.972], [5.224, 5.592, 1.618], [2.195, 1.651, 9.916], [8.652, 4.513, 8.932], [7.204, 1.401, 4.085], [2.14, 0.187, 1.663], [6.781, 6.157, 4.613], [4.118, 0.821, 5.432], [4.576, 1.242, 0.201], [7.675, 5.355, 1.041], [3.167, 9.565, 9.147], [4.487, 0.354, 3.013], [9.748, 1.664, 3.072], [5.579, 3.451, 9.707], [7.136, 0.588, 9.146], [6.531, 4.972, 7.268], [4.738, 8.252, 4.0], [6.307, 8.842, 10.11], [4.351, 7.912, 1.041], [5.385, 3.223, 5.226], [7.273, 7.65, 2.21]], "Sn": [[3.895, 6.815, 2.715], [9.515, 3.3, 7.463], [8.247, 6.148, 3.12], [1.527, 10.332, 10.254], [3.684, 10.329, 7.262], [6.203, 3.852, 1.016], [3.23, 9.794, 4.177], [7.108, 4.314, 5.499], [3.531, 1.645, 1.812], [6.034, 7.93, 5.571], [6.276, 7.143, 0.554], [9.491, 5.417, 10.54], [0.784, 7.701, 2.125], [2.03, 5.125, 8.417]], "Zn": [[8.69, 0.833, 10.269], [0.467, 2.512, 9.891], [6.081, 0.043, 0.282], [8.112, 9.273, 2.836], [6.569, 2.27, 8.409], [9.949, 3.327, 3.999], [10.52, 0.185, 7.609], [6.819, 9.327, 8.331], [8.382, 1.028, 5.557], [2.98, 7.013, 5.841]]}}, "structure_relaxed_by_dft": {"cubic_cell_side_angstrom": 10.544, "positions_angstrom": {"Ga": [[5.384, 1.64, 4.139], [8.956, 8.395, 5.811], [1.845, 4.423, 1.09], [4.02, 2.833, 6.422], [3.854, 2.561, 9.483], [1.34, 1.535, 5.579], [7.694, 6.103, 8.204], [4.924, 5.698, 8.027], [3.242, 7.924, 10.1], [0.396, 0.407, 2.465], [8.01, 1.633, 2.421], [2.312, 4.288, 4.099], [10.532, 5.957, 5.655], [10.353, 7.677, 8.683]], "O": [[7.778, 2.638, 0.918], [3.372, 6.566, 8.9], [7.537, 7.722, 7.09], [3.488, 5.658, 4.284], [2.487, 2.994, 5.39], [7.632, 0.056, 1.513], [9.562, 7.076, 4.413], [7.656, 2.583, 6.704], [5.51, 9.509, 6.902], [8.756, 7.086, 9.515], [5.179, 2.777, 2.429], [8.137, 4.144, 3.68], [1.828, 0.719, 7.15], [1.654, 5.788, 6.518], [4.728, 6.832, 6.578], [9.353, 10.146, 6.235], [0.56, 4.826, 4.152], [10.236, 7.482, 6.861], [0.118, 3.926, 0.654], [2.132, 6.078, 1.815], [2.371, 3.222, 2.449], [9.074, 4.893, 6.253], [6.151, 6.196, 9.354], [2.301, 8.149, 3.322], [10.181, 2.282, 5.741], [4.457, 1.675, 7.881], [10.438, 0.726, 0.554], [10.146, 9.249, 2.577], [9.664, 1.669, 8.653], [7.535, 8.966, 4.677], [1.596, 8.366, 0.403], [9.853, 6.403, 1.764], [0.795, 3.597, 8.159], [0.185, 9.429, 8.987], [2.856, 4.13, 10.135], [1.537, 0.45, 4.097], [3.761, 4.223, 7.675], [0.633, 6.179, 9.48], [2.823, 8.958, 5.967], [5.223, 5.586, 1.632], [2.194, 1.648, 9.899], [8.633, 4.498, 8.922], [7.196, 1.391, 4.072], [2.151, 0.175, 1.658], [6.771, 6.156, 4.604], [4.111, 0.83, 5.427], [4.577, 1.234, 0.19], [7.666, 5.345, 1.043], [3.163, 9.55, 9.137], [4.475, 0.355, 3.004], [9.746, 1.678, 3.068], [5.577, 3.448, 9.679], [7.13, 0.577, 9.12], [6.515, 4.952, 7.257], [4.737, 8.252, 3.992], [6.282, 8.82, 10.077], [4.342, 7.907, 1.05], [5.37, 3.231, 5.204], [7.265, 7.651, 2.202]], "Sn": [[3.898, 6.806, 2.72], [9.488, 3.291, 7.458], [8.229, 6.141, 3.109], [1.523, 10.317, 10.245], [3.682, 10.305, 7.26], [6.195, 3.855, 0.995], [3.222, 9.78, 4.17], [7.09, 4.309, 5.483], [3.528, 1.642, 1.794], [6.027, 7.929, 5.565], [6.264, 7.141, 0.554], [9.471, 5.398, 10.532], [0.777, 7.686, 2.132], [2.023, 5.107, 8.408]], "Zn": [[8.658, 0.894, 10.278], [0.458, 2.501, 9.891], [6.073, 0.035, 0.268], [8.096, 9.282, 2.82], [6.547, 2.247, 8.373], [9.938, 3.337, 3.994], [10.497, 0.185, 7.608], [6.842, 9.314, 8.306], [8.37, 1.028, 5.545], [2.976, 7.0, 5.844]]}}, "run_times": ["r²SCAN response to a field in our DFT code, 4 runs (97 to 102 atoms): 25 to 33 s each on one H100."]}